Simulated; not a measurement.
{"formula": "Cu6RhF12", "space_group": "R-3", "property": "magnetic ground state among collinear orders", "method": {"name": "r²SCAN+U (U = 3 eV on Cu)", "program": "dft", "known_error": "It can choose the wrong order, or give one to a crystal that really has none, and on three antiferromagnets of divalent Cu in our tests, r²SCAN with a U made the strongest coupling 1.3 to 1.9 times the measured one. Its competing phases and elements may have used any of our builds. Put on one zero, their energies agreed within 0.13 meV per atom in nine of ten, but about one magnetic run in fifty ended in another state."}, "notes": ["The moments are spins alone, and a site's is that within a sphere whose radius is about 0.4 of its atom's shortest bond.", "A label such as F2 counts that element's sites, in the structure's order."], "caution": "Some of these results are doubtful; see the notes after them.", "values": {"magnetic_order": "ferromagnetic", "kind_of_order_is_decided_in_this_method": true, "net_moment_μB_per_formula_unit": 3.0, "magnetisation_T": 0.16, "site_moments_μB": {"Cu": 0.42, "F2": 0.06}, "spin_polarisation_at_fermi_level_percent": -100, "whole_band_gap_of_the_insulating_spin_eV": 2.74, "list_of_orders": [{"order": "parallel spins", "energy_meV_per_magnetic_atom": 0}, {"order": "spins opposed in none of the Cu–Cu pairs at 3.09 Å, half at 3.44 Å and none at 3.77 Å", "energy_meV_per_magnetic_atom": 7.8}, {"order": "spins opposed in 2/3 of the Cu–Cu pairs at 3.09 Å, 1/6 at 3.44 Å and 2/3 at 3.77 Å", "energy_meV_per_magnetic_atom": 8.8}, {"order": "spins opposed in 1/3 of the Cu–Cu pairs at 3.09 Å, 1/4 at 3.44 Å and 1/3 at 3.77 Å", "energy_meV_per_magnetic_atom": 12.6}, {"order": "spins opposed in all of the Cu–Cu pairs at 3.09 Å, 1/3 at 3.44 Å and 2/3 at 3.77 Å", "energy_meV_per_magnetic_atom": 18.4}]}, "structure": {"cell": {"a": 9.166, "c": 9.184}, "sites": [["Cu", "18f", 0.027, 0.2499, 0.6536], ["Rh", "3a", 0, 0, 0], ["F", "18f", -0.0011, 0.8183, 0.1187], ["F", "18f", 0.0098, 0.2069, 0.3782]], "relaxed_in": "r²SCAN+U (U = 3 eV on Cu)", "starting_structure": "a calculated one from the Alexandria database"}, "ground_state": {"method": "r²SCAN+U", "program": "dft", "energy_above_hull_meV_per_atom": 138}, "notes_on_the_results": {"notes": ["By their coarse meshes of k-points, the list's energies can be several meV off.", "The polarisation is averaged over about 0.1 eV, and is negative since it favours the minority spin.", "This is the lowest state found from 14 collinear starts. The list's distances and energies, per Cu, are from rougher runs with fewer k-points, on the structure relaxed from parallel spins. With the two compared states relaxed and with the full k-points, the best other state lies 6.7 meV per Cu higher. The list leaves out further states, from +20 up.", "The electrons with a U may settle in several states, and this is the lowest that a search found in this cell.", "It is a half-metal, with its gap in the majority spin.", "The crystal comes out as a metal with its U, which suits insulators: a U favours moments, and an order of charges or orbitals that would open a gap can be missed."]}}